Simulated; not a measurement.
{"formula": "Cs2HfF6", "space_group": "P-3m1", "property": "the optical frequencies, with the atoms that move in each", "method": {"name": "lattice dynamics at Γ, starting from the crystal as relaxed in PBEsol", "program": "our DFT code", "run_in": "PBEsol", "as_run": ["Our DFT code calculated the vibrations at Γ by perturbation theory in PBEsol, for the relaxed crystal."], "in_general": "The harmonic frequencies at the zone centre of the primitive cell are calculated in the ground state's own method and magnetic order, for a metal or an insulator. They leave out the longitudinal shift, anharmonicity and the rest of the zone, so they can't show that a crystal is stable. Against 15 or more crystals' measurements, r²SCAN's and HSE06's highest frequency was typically 2 or 3% off, more if soft. Our DFT code gives the force constants, or VASP the forces on displaced atoms, from which our own scripts take them. The scripts impose the crystal's symmetry and the acoustic sum rule, and find the modes."}, "notes": ["Our DFT code calculated the vibrations at Γ by perturbation theory in PBEsol, for the relaxed crystal."], "values": {"lowest_optical_vibration_at_Γ_in_cm⁻¹": 50, "highest_vibration_at_Γ_without_the_longitudinal_shift_in_cm⁻¹": 572}, "structure": {"cell": {"a": 6.34, "c": 5}, "sites": [["Cs", "2d", "1/3", "2/3", 0.304], ["Hf", "1a", 0, 0, 0], ["F", "6i", 0.1522, 0.8478, 0.7785]], "relaxed_in": "PBEsol", "starting_structure": "a measured one from the Crystallography Open Database"}, "notes_on_the_results": {"notes": ["Optical vibrations at Γ in cm⁻¹, each with the element that has the largest share of its kinetic energy: 50 (100% Cs), 56 (52% Cs), 59 (100% F), 62 (×2, 66% Cs), 69 (×2, 66% F), 70 (×2, 52% Cs), 129 (×2, 100% F), 144 (100% F), 158 (74% F), 191 (×2, 72% F), 227 (×2, 100% F), 238 (100% F), 457 (86% F), 461 (×2, 84% F), 469 (×2, 100% F), 572 (100% F). In a polar crystal these are the transverse frequencies.", "Each element's frequency in cm⁻¹, if one of its atoms moved in every primitive cell, all in step, with the other atoms held, as a root mean square over sites and directions: Cs 55, Hf 207 and F 298. The root mean square of all the frequencies at Γ, with the three acoustic ones as zero, is 255 cm⁻¹."]}, "run_times": {"this_calculation": ["Our DFT code, PBEsol DFPT Γ-point phonons with their ground state (9 atoms, 80 k-points): 31 s on 4 vCPUs (AMD EPYC)."]}}